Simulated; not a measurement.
{"formula": "YAl3N4", "space_group": "Cm", "property": "surface energy and band edges", "of": {"face": "(3 1 -3)", "terminations": ["N, with YAl3N2 at 0.15 Å beneath it as cut", "N, with YAl3N2 at 0.18 Å beneath it as cut"]}, "method": {"name": "r²SCAN on a slab, with HSE06 for the band edges that are marked so", "program": "dft", "known_error": "In our tests on ten faces, ionisation energies were on average 0.4 eV off in HSE06 and 0.8 in r²SCAN, and up to 1.1 and 1.7 too low (MgO), and seven faces' affinities 0.3 and 0.4 eV off on average, and up to 0.9 and 1.2; the surface energy is untested."}, "notes": ["The band edges are the crystal's own, and leave out the face's states in the gap, which either side may hold.", "The cut breaks 10.1 Al–N (1.85 to 2.06 Å) and 3.4 Y–N (2.12 to 2.20 Å) bonds per nm², for the two new faces together.", "The slab's two sides differ, so its energy and stress are their means, and any pair of numbers is in the order of the terminations.", "The slab is bare and stoichiometric. A learned potential (PET-OMat) chose its cut and starting positions, from which r²SCAN relaxed it, with its middle held. A reconstruction may have been missed.", "The remaining notes are on the crystal's structure and ground state.", "The gap in r²SCAN is typically 20 to 30% too narrow, by our tests."], "caution": "Some of these results are doubtful; see the notes after them.", "structure": {"cell": {"a": 11.845, "b": 3.27, "c": 5.734, "beta": 118.32}, "sites": [["Y", "2a", 0, 0, 0], ["Al", "2a", 0.236, 0, 0.8851], ["Al", "2a", 0.4981, 0, 0.4855], ["Al", "2a", 0.7509, 0, 0.4139], ["N", "2a", 0.0531, 0, 0.6809], ["N", "2a", 0.3038, 0, 0.2897], ["N", "2a", 0.5733, 0, 0.2668], ["N", "2a", 0.7878, 0, 0.784]], "relaxed_in": "r²SCAN", "starting_structure": "an ordered model of a disordered alloy, made by putting other elements into a structure from the Materials Project or the Crystallography Open Database and relaxing it with the learned potential PET-OMat", "slab": {"atoms": 88, "thickness_A": 18.1, "surface_cell": {"a": 7.69, "b": 7.73, "gamma": 85.1}}}, "values": {"mean_surface_energy_J_per_m2": 1.22, "ionisation_energy_eV": [4.36, 4.28], "electron_affinity_eV": [1.38, 1.29], "ionisation_energy_hse06_eV": [4.87, 4.8], "electron_affinity_hse06_eV": [1.16, 1.1], "empty_surface_states_below_conduction_bottom_eV": 0.43, "mean_tensile_surface_stress_averaged_over_directions_N_per_m": 1.1, "outer_atoms_move_out_from_slab_middle_A": [{"N": -0.1}, {"N": 0.12}]}, "ground_state": {"method": "r²SCAN", "program": "dft", "energy_above_hull_meV_per_atom": 276, "magnetic_order": "none"}, "notes_on_the_results": {"notes": ["The surface energy isn't converged with thickness: a thinner slab gives 1.32 J/m².", "The surface stress isn't converged with thickness: a thinner slab gives 0.9 N/m."]}, "run_times": {"this_property": ["The learned potential PET-OMat, first guess at the structure, which DFT may not use (8 atoms): 8 s on 4 vCPUs (Intel Xeon).", "The learned potential PET-OMat, screening and relaxations of candidate slabs, 4 runs (at most 128 atoms): from 56 s (1 face) to 3.2 min (14 faces) on 16 vCPUs, summing to 6.3 min.", "r²SCAN relaxation in a fixed cell (56 atoms, 6 k-points, cell with vacuum, 6 steps): 60 s on 4 vCPUs (AMD EPYC 9R45).", "r²SCAN relaxation in a fixed cell, 5 runs (cell with vacuum): from 15 s (24 atoms, 15 k-points, 6 steps) to 58 s (88 atoms, 9 k-points, 6 steps) on 16 vCPUs (AMD EPYC), summing to 3.3 min.", "r²SCAN relaxation in a fixed cell (56 atoms, 9 k-points, cell with vacuum, 6 steps): 4 s on one H100 GPU.", "r²SCAN single point, 16 runs: from 8 s (56 atoms, 6 k-points, cell with vacuum) to 65 s (32 atoms, 153 k-points, cell with vacuum) on 16 vCPUs, summing to 7.2 min.", "r²SCAN single point, 4 runs (8 atoms): from 7 s (140 k-points) to 13 s (135 k-points) on 4 vCPUs, summing to 35 s.", "r²SCAN single point with band energies, 2 runs (88 atoms, cell with vacuum): 73 s (9 k-points, bands at 20 k-points) and 77 s (8 k-points, bands at 22 k-points) on 16 vCPUs (AMD EPYC).", "r²SCAN single point with band energies, 2 runs (8 atoms, bands at 1 k-point): 5 s (80 k-points) and 6 s (108 k-points) on 4 vCPUs (AMD EPYC).", "HSE06 single point with band energies (8 atoms, 108 k-points, bands at 2 k-points): 8 s on 16 vCPUs (AMD EPYC).", "HSE06 single point, 3 runs (cell with vacuum): from 6.4 min (56 atoms, 6 k-points) to 8.8 min (24 atoms, 28 k-points) on 16 vCPUs (AMD EPYC), summing to 23 min.", "Together these used 11 vCPU-hours and 4 s of an H100.", "These runs were for 4 cuts of its faces together."]}}